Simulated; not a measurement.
{"formula": "V2FeCo9", "space_group": "P4/mmm", "property": "Bader charges", "method": {"name": "r²SCAN, with Bader's analysis of the density", "program": "our DFT code", "known_error": "In our tests on over 100 crystals, our DFT code's and VASP's mean charges of an element differed by 0.01 e in the median, and by about 0.3 e at most, in perchlorates, where our DFT code's match a calculation with all the electrons."}, "notes": ["Sites are numbered by element in the order of the structure's list, and are given only where an element's atoms differ by 0.05 e or more.", "A Bader charge is not an oxidation state: in a salt it's usually smaller, and in an alloy it also counts how the atoms share the space.", "Our own script averages the atoms' charges, and gives any maximum of the density on a bond between two like atoms of a non-metal or metalloid to those atoms.", "Electrons between the atoms, as in an electride, count as an atom's unless the density has a maximum there.", "The remaining notes are on the crystal's structure and ground state.", "r²SCAN puts the magnetic metals Cr, Fe and Co too low in energy beside many of their compounds, so one that has been made can seem unstable, most of all where that element is among its competing phases.", "r²SCAN can give a metal moments that are too large, or that the real one lacks, and can choose the wrong order."], "values": {"mean_charges_e": {"V": 1.08, "Fe": 0.32, "Co": -0.28}, "charges_of_unlike_sites_e": {"Co1": -0.09, "Co2": -0.37, "Co3": -0.38, "Co4": -0.22}, "mean_basin_volumes_Å3": {"V": 9.1, "Fe": 10.4, "Co": 11.5}}, "structure": {"cell": {"a": 3.518, "c": 10.641}, "sites": [["V", "2g", 0, 0, 0.3348], ["Fe", "1a", 0, 0, 0], ["Co", "1c", 0.5, 0.5, 0], ["Co", "2e", 0, 0.5, 0.5], ["Co", "2h", 0.5, 0.5, 0.3349], ["Co", "4i", 0, 0.5, 0.1674]], "relaxed_in": "r²SCAN", "starting_structure": "a calculated one from the Alexandria database"}, "ground_state": {"method": "r²SCAN", "program": "our DFT code", "energy_above_hull_meV_per_atom": 70, "magnetic_order": "ferrimagnetic"}, "run_times": {"this_property": ["Our DFT code, r²SCAN single point with Bader charges (12 atoms, 726 k-points, spin-polarised): 63 s on 16 vCPUs (Intel Xeon)."]}}